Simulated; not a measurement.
{"formula": "Fe13Si3", "space_group": "Pm-3m", "property": "optical response and colour of a metal", "method": {"name": "r²SCAN", "program": "dft", "known_error": "In our tests on 21 metals, its reflectance near 633 nm missed the measured one by 4 percentage points in the median, but by 19 to 28 in copper, TiN and AuAl₂, and in an earlier test by 38 in VN."}, "notes": ["The spectrum is that of independent particles, without local fields or spin–orbit coupling. The free electrons' damping isn't calculated, but taken as 0.1 eV. The transitions between bands are smeared by 0.1 eV, and their lifetimes, which would smooth peaks and dips, are left out.", "A reflectance is a flat surface's at normal incidence, and the colour is that of its mirror reflection in daylight. They and ε are means over polarisations. The film is free-standing and has that mean ε, and the sunlight is AM1.5G. The sphere is far smaller than the wavelength, and a value for a range is a mean over photon energy.", "These are the figures of the magnetic order that is given, and can change much with that order. The plasma energy and colour can be far off if the moments are false.", "The lowest plasmon is taken as the first energy at which ε₁ rises through zero with an ε₂ under 2, or under 5 if that zero is sharp. The strongest peak of energy loss can lie far higher. Over 8 eV ε₁ often grazes zero, so the plasmon can be many eV wide, and another zero could have counted. Its energy hasn't been tested against measurement.", "The remaining notes are on the crystal's structure and ground state.", "r²SCAN puts the magnetic metals Cr, Fe and Co too low in energy beside many of their compounds, so one that has been made can seem unstable, most of all where that element is among its competing phases.", "r²SCAN can give a metal moments that are too large, or that the real one lacks, and can choose the wrong order."], "values": {"unscreened_plasma_energy_of_free_electrons_eV": 4.49, "lowest_plasmon_eV": 18.55, "interband_onset_eV": null, "reflectance_percent": {"450 nm": 54, "550 nm": 57, "633 nm": 59, "650 nm": 58}, "permittivity_at_633_nm": {"ε1": -2.0, "ε2": 25}, "interband_ε2": {"0.5 eV": 80, "0.75 eV": 36, "1 eV": 29, "1.25 eV": 22, "1.5 eV": 21, "2 eV": 24, "3 eV": 13, "5 eV": 6.1}, "plasmonic_quality_−ε1/ε2_at_633_nm": 0.08, "colour_CIELAB": {"L*": 80, "a*": 0, "b*": 3, "C*": 3}, "sunlight_absorbed_by_an_opaque_piece_percent": 38, "daylight_through_a_10_nm_film_percent": 21, "absorption_of_a_small_sphere_in_water_um2_per_um3": {"400 to 700 nm": 15, "700 to 1350 nm": 5.7}, "mean_interband_ε2_from_800_to_2500_nm": 32}, "structure": {"cell": {"a": 5.661}, "sites": [["Fe", "1a", 0, 0, 0], ["Fe", "1b", 0.5, 0.5, 0.5], ["Fe", "3c", 0, 0.5, 0.5], ["Fe", "8g", 0.2505, 0.2505, 0.2505], ["Si", "3d", 0.5, 0, 0]], "relaxed_in": "r²SCAN", "starting_structure": "a calculated one, made by putting other elements into a structure from the Materials Project or the Crystallography Open Database and relaxing it with the learned potential PET-OMat"}, "ground_state": {"method": "r²SCAN", "program": "dft", "energy_above_hull_meV_per_atom": 17, "magnetic_order": "ferromagnetic"}, "notes_on_the_results": {"notes": ["The DFT code found the electrons' ground state again for the spectrum, with its own PAW datasets, at the structure that an earlier build had relaxed. The spectrum's ε₁ includes, at each photon energy, the part from the empty bands above those that are summed, and from the atoms' cores where their datasets allow that.", "The mean ε₁ first rises through zero at 1.57 eV, but with an ε₂ of 22 that is too damped to count as a plasmon. The lowest zero that is sharp, or has little loss, is the plasmon at 18.55 eV.", "The mean ε₂ of the transitions between bands is already over 1 at 0.3 eV, the lowest energy that is looked at, so no onset is given. A clear window, in which it stays under 1 just above the plasmon, is looked for only where the plasmon lies under 5 eV.", "The absorption of a small sphere of it in water has no strong, clear peak between 0.5 and 5 eV, but rises to 77 μm² per μm³ by 5 eV. The sphere's plasmon needs ε₁ near −3.5 and a small ε₂."]}, "run_times": {"this_property": ["r²SCAN single point with independent-particle optics (16 atoms, 500 k-points, 125 empty bands, k·p interpolation between the k-points, spin-polarised): 48 s on 16 vCPUs (Intel Xeon)."]}}